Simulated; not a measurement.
{"formula": "Bi3ScO6", "space_group": "R-3", "property": "point defect", "of": {"defect": "N on O's site", "site": ["O", "18f", 0.0213, 0.1723, 0.8767]}, "method": {"name": "HSE06 supercell at one k-point, with the atoms held where r²SCAN left them after a search in PBEsol, and corrected for its size", "program": "VASP 6.6.1, with our DFT code for the band gap and the permittivities, and pydefect 0.10.1 for the correction"}, "notes": ["Only the nearest neighbours are listed, so longer bonds may be left out.", "In such a compound of Bi, HSE06's gap may be too wide as well as too narrow, and the levels' depths err with it.", "The remaining notes are on the crystal's structure and ground state.", "With spin–orbit coupling a gap in r²SCAN is usually too narrow, so it needn't be nearer the real one than the gap without."], "structure": {"cell": {"a": 10.219, "c": 10.647}, "sites": [["Bi", "18f", 0.0488, 0.2577, 0.2023], ["Sc", "3a", 0, 0, 0], ["Sc", "3b", 0, 0, 0.5], ["O", "18f", 0.0213, 0.1723, 0.8767], ["O", "18f", 0.0533, 0.1965, 0.3928]], "relaxed_in": "r²SCAN", "starting_structure": "a calculated one from the Alexandria database"}, "values": {"host_band_gap_eV": 3.46, "stable_charges": [1, -1], "further_charges_may_be_stable": true, "transition_levels": [{"charges": "+1/-1", "above_valence_band_eV": 1.0, "below_conduction_band_eV": 2.47}]}, "ground_state": {"method": "r²SCAN", "program": "our DFT code", "energy_above_hull_meV_per_atom": 59, "magnetic_order": "none"}, "notes_on_the_results": {"notes": ["Charges from +1 to −1 were calculated, in a supercell of 60 atoms whose images lie 10.2 Å apart. There, at one mean-value k-point, away from Γ, VASP relaxed ten defect structures with PBEsol, and then, with r²SCAN, the best at each charge that the defect held. A relaxation stops, often at its first step in the second functional, once it is predicted to gain under 4 meV more in the first or 8 meV in the second, and that gain is counted. One that runs out of steps may have up to 50 meV left. The size correction (after Kumagai and Oba) uses a static permittivity of 19 to 36 by axis. Of two sites it is on the one that is lowest at a charge of −1, by 0.00 eV in PBEsol. Its other charges were started only there, and on another site its levels may differ.", "VASP then ran HSE06 on four of the defect's structures and on the perfect cell, with the atoms held. Those are the states that were stable in r²SCAN or might become so, and the hybrid hasn't tested any other charge. The valence-band top is the perfect cell's highest level, moved by r²SCAN's step from its k-point to the true top, and the gap of 3.5 eV is HSE06's by our DFT code. These values leave out spin–orbit coupling, which narrows the ground state's gap by 0.24 eV.", "As the Fermi level rises through the gap, the defect's charge goes from +1 to −1. (+1/−1) lies 1.00 eV above the valence-band top and 2.47 eV below the conduction-band bottom. It takes more than one electron at once, but there the charge 0 lies 0.02 eV higher, so near that a negative U isn't shown.", "Counting from the valence-band top, the study from r²SCAN's energies, in the same gap, has (+1/−1) at 1.02 eV.", "At a charge of −1, it has 1 Sc at 2.21 Å and 3 Bi at 2.23 to 2.39 Å, where O had 1 Sc at 2.12 Å and 2 Bi at 2.21 to 2.40 Å. At a charge of +1, it has 3 Bi at 2.22 to 2.36 Å and 1 Sc at 2.37 Å, where O had 1 Sc at 2.12 Å and 2 Bi at 2.21 to 2.40 Å, and lies 0.3 Å off the site.", "The remaining notes are on the crystal's structure and ground state.", "Without spin–orbit coupling, a wide gap in r²SCAN of an oxide of Bi is typically within about 10% of the measured edge of absorption."], "on_the_method": {"known_error": "Only two deep acceptors' levels were checked, which were 0.06 and 0.13 eV deeper than measured."}}, "run_times": {"this_property": ["Our DFT code, r²SCAN single point (20 atoms, 54 k-points): 15 s on 4 vCPUs (Intel Xeon 6975P-C).", "Our DFT code, HSE06 single point with band energies (20 atoms, 54 k-points, bands at 1 k-point): 1.8 min on 16 vCPUs (AMD EPYC).", "Our DFT code, r²SCAN single point with band energies (20 atoms, 81 k-points, bands at 4 k-points): 17 s on 4 vCPUs (AMD EPYC).", "Our DFT code, r²SCAN DFPT Γ-point phonons, permittivity and Born charges with their ground state (20 atoms, 54 k-points, further k-points of its own for the field's response): 67 s on 16 vCPUs (AMD EPYC).", "pydefect, finite-size charge corrections, 19 runs: 2 to 4 s each on 4 vCPUs, summing to 56 s.", "Its runs, timed or not, include those on the perfect crystal, and the semilocal search for the defect's structures."]}}